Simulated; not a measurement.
{"formula": "Ca3CoIrO6", "space_group": "C2/c", "property": "a calculation that gave no result", "of": {"calculation": "the vibrations' shifts with pressure"}, "method": {"name": "the vibrations' shifts with pressure, for the crystal as relaxed in r²SCAN+U (U = 2.3 eV on Co)", "program": "dft"}, "notes": ["The remaining notes are on the crystal's structure and ground state.", "With spin–orbit coupling a gap in r²SCAN+U is usually too narrow, so it needn't be nearer the real one than the gap without.", "The magnetic orders were compared without spin–orbit coupling, which is strong on Ir, and can change which is lowest.", "r²SCAN+U can choose the wrong magnetic order, or give one to a crystal that really has none.", "With a U, an order of the d orbitals can distort a crystal far more than it really does."], "caution": "The crystal's structure or ground state is in some doubt; see the notes after the results.", "structure": {"cell": {"a": 9.066, "b": 9.193, "c": 6.356, "beta": 91.8}, "sites": [["Ca", "4e", 0, 0.1115, 0.25], ["Ca", "8f", 0.1822, 0.4302, 0.3834], ["Co", "4e", 0, 0.7429, 0.25], ["Ir", "4c", 0.25, 0.25, 0], ["O", "8f", 0.0539, 0.3524, 0.0366], ["O", "8f", 0.1231, 0.0822, 0.91], ["O", "8f", 0.2331, 0.3208, 0.7044]], "relaxed_in": "r²SCAN+U (U = 2.3 eV on Co)", "starting_structure": "a calculated one from the Materials Cloud three-dimensional crystals database, as copied in the data set Massive Atomic Diversity"}, "ground_state": {"method": "r²SCAN+U", "program": "dft", "energy_above_hull_meV_per_atom": 28, "magnetic_order": "antiferromagnetic", "kind_of_order_is_decided_in_this_method": false}, "notes_on_the_results": {"notes": ["It was stopped before it finished.", "The remaining notes are on the crystal's structure and ground state.", "The crystal's relaxation began in space group R-3c with 22 atoms in the primitive cell, and didn't keep that symmetry.", "The magnetic order is undecided, since the lowest states are too close to rank with confidence.", "The gap depends on the order: in r²SCAN+U and on the same k-points, another state, with a net moment of 4.0 μB per formula unit, has a gap that is 0.07 eV narrower.", "The ground state's band edges weren't searched for again with spin–orbit coupling, so its gap with that may be too wide.", "The crystal has moments on Ir, which has no U, and in our tests on such compounds the gap in r²SCAN+U was typically a third of HSE06's."]}, "run_times": {"this_calculation": ["r²SCAN+U relaxation in a fixed cell, 11 runs (44 atoms, 72 k-points, spin-polarised): from 2.2 min (5 steps) to 5.3 min (7 steps) on 16 vCPUs (AMD EPYC), summing to 36 min.", "r²SCAN+U finite-difference Γ-point phonons with their ground state (44 atoms, 72 k-points, spin-polarised): 1.7 h on 16 vCPUs (AMD EPYC).", "r²SCAN+U finite-difference Γ-point phonons with their ground state, unfinished (44 atoms, 72 k-points, spin-polarised): 13 h on 16 vCPUs (Intel Xeon).", "Together these used 241 vCPU-hours."]}}